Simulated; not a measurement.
{"formula": "Ca2Ni2Ge", "space_group": "C2/c", "property": "optical response and colour of a metal", "method": {"name": "r²SCAN", "program": "dft", "known_error": "In our tests on 21 metals, its reflectance near 633 nm missed the measured one by 4 percentage points in the median, but by 19 to 28 in copper, TiN and AuAl₂, and in an earlier test by 38 in VN."}, "notes": ["The spectrum is that of independent particles, without local fields or spin–orbit coupling. The free electrons' damping isn't calculated, but taken as 0.1 eV. The transitions between bands are smeared by 0.1 eV, and their lifetimes, which would smooth peaks and dips, are left out.", "A reflectance is a flat surface's at normal incidence, and the colour is that of its mirror reflection in daylight. They and ε are means over polarisations. The film is free-standing and has that mean ε, and the sunlight is AM1.5G. The sphere is far smaller than the wavelength, and a value for a range is a mean over photon energy.", "The lowest plasmon is taken as the first energy at which ε₁ rises through zero with an ε₂ under 2, or under 5 if that zero is sharp. The strongest peak of energy loss can lie far higher. Over 8 eV ε₁ often grazes zero, so the plasmon can be many eV wide, and another zero could have counted. Its energy hasn't been tested against measurement."], "caution": "The crystal's structure or ground state is in some doubt; see the notes after the results.", "structure": {"cell": {"a": 9.118, "b": 5.519, "c": 7.652, "beta": 101.51}, "sites": [["Ca", "8f", 0.1523, 0.1251, 0.1519], ["Ni", "8f", 0.1243, 0.3689, 0.5028], ["Ge", "4e", 0, 0.6063, 0.25]], "relaxed_in": "r²SCAN", "starting_structure": "a calculated one, made by putting other elements into a structure from the Materials Project or the Crystallography Open Database and relaxing it with the learned potential PET-OMat"}, "values": {"unscreened_plasma_energy_of_free_electrons_eV": 3.14, "least_unscreened_plasma_energy_over_polarisations_eV": 1.86, "polarisation_of_plasmon_and_onset": "in the direction in which the crystal conducts best", "lowest_plasmon_eV": 12.88, "interband_onset_eV": null, "reflectance_percent": {"450 nm": 46, "550 nm": 53, "633 nm": 55, "650 nm": 56}, "permittivity_at_633_nm": {"ε1": -2.6, "ε2": 15}, "interband_ε2": {"0.5 eV": 47, "0.75 eV": 28, "1 eV": 26, "1.25 eV": 20, "1.5 eV": 22, "2 eV": 15, "3 eV": 8.9, "5 eV": 5.3}, "plasmonic_quality_−ε1/ε2_at_633_nm": 0.17, "colour_CIELAB": {"L*": 78, "a*": 0, "b*": 6, "C*": 6}, "sunlight_absorbed_by_an_opaque_piece_percent": 44, "daylight_through_a_10_nm_film_percent": 33, "width_of_hyperbolic_range_eV": 0.0, "absorption_of_a_small_sphere_in_water_um2_per_um3": {"400 to 700 nm": 23, "700 to 1350 nm": 4.8}, "mean_interband_ε2_from_800_to_2500_nm": 27}, "ground_state": {"method": "r²SCAN", "program": "dft", "energy_above_hull_meV_per_atom": 40, "magnetic_order": "none"}, "notes_on_the_results": {"notes": ["The free electrons' plasma energy is 3.14 eV (4.7 at 4° from c, 1.9 along b and 1.9 nearly perpendicular to the bc plane). The plasmon is given for light polarised in the direction in which the crystal conducts best. That polarisation's ε₁ first rises through zero at 6.39 eV, but with an ε₂ of 3.6 that is too damped to count as a plasmon. With such a loss a zero counts only if its width is under a fifth of its energy, and this one's width is 4.58 eV. The lowest zero that is sharp, or has little loss, is the plasmon at 12.88 eV.", "For light polarised in the direction in which the crystal conducts best, the ε₂ of the transitions between bands is already over 1 at 0.3 eV, the lowest energy that is looked at, so no onset is given. A clear window, in which it stays under 1 just above the plasmon, is looked for only where the plasmon lies under 5 eV.", "At 633 nm, by axis, ε is −10 + 12i at 18° from c, −1.0 + 20i at 29° from a and 3.6 + 14i along b. Depending on the polarisation, the reflectance runs from 44 to 66%, a contrast of 22 points.", "The absorption of a small sphere of it in water has no strong, clear peak between 0.5 and 5 eV, but rises to 76 μm² per μm³ by 5 eV. The sphere's plasmon needs ε₁ near −3.5 and a small ε₂.", "From 0.3 eV, the lowest energy that is looked at, to 2.55 eV, ε₁ is negative for one polarisation and positive for another, and that is the widest of several such stretches. But to count as hyperbolic it has to be larger in size than ε₂ in both, and no such range is 0.05 eV wide. Within that stretch it comes nearest at 1.28 eV, where ε is −24 + 23i at 3° from c and 18 + 20i nearly perpendicular to the bc plane.", "The remaining notes are on the crystal's structure and ground state.", "Another structure of this formula, one built by analogy with a form of Ca₂Pd₂Ge, in space group Fdd2, lies 6 meV per atom below the crystal."]}, "run_times": {"this_property": ["r²SCAN single point with independent-particle optics (10 atoms, 300 k-points, 150-point k-mesh for the optics, 167 bands, k·p interpolation between the k-points): 2.1 min on 4 vCPUs (AMD EPYC)."]}}